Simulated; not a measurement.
{"material": "amorphous SiO₂/largely crystalline HfO₂ with an oxide layer of 75% Ra and 25% Ta", "family": "dipole layers between amorphous silica and largely crystalline hafnia", "design": {"dopant": "Ra", "codopant": "Ta", "share": 25}, "added_cations_1e14_per_cm2": {"Ra": 5.44, "Ta": 1.81}, "method": "Learned potentials made this structure. NEP89 quenched the two films, and PET-MAD relaxed them, and then, with every mass set to 25 u, melted the middle of the stack at 5000 K, held it at 3200 K for 4.5 ps, cooled it to 1400 K in 9 ps and then to 100 K, and relaxed it. r²SCAN at 500 eV (PAW, Γ point, dipole correction) then relaxed it for up to 12 steps, towards 0.12 eV/Å. Atoms tagged 0 stayed where the potentials put them, and those tagged 2 moved as one body. The undoped stacks' and crystalline oxides' values were calculated beforehand in the DFT code, with the same PAW files. A threshold shift is the vacuum step of a blank, which is the same stack with a layer of HfO₂, less this stack's.", "check_against_measurements": "This method missed its check: for six elements, differences between mean shifts were 0.32 V off, where 0.25 was allowed and predicting no change gives 0.44. That supports a large change's direction, and not its size. The other quantities are unchecked. No measured shift was compared for Ra.", "limits": "There is no silicon channel, gate metal or fixed charge, and the layer was put at the interface by hand. The potentials have no explicit long-range electrostatics. PET-MAD's energies favour large dipoles more than r²SCAN's do, so it probably exaggerates differences between layers. The slab's free faces can set its gap. The melt's height is fixed by an assumed volume for each oxide, which the added thickness mostly repeats.", "note": "This is one small glass. Its step scatters from glass to glass by 0.6 to 1.2 V, depending on the layer, so only the mean of many is a prediction. A state's shares are as the DFT code divides it among the atoms, and another division would give other shares.", "zero_of_the_shifts": "The blank only adds HfO₂ to HfO₂, which should shift nothing, yet its vacuum step lies 0.26 ± 0.05 V from that of the stack with no layer, for an unknown cause. So the zero of these shifts is unsure by about that much, and those from the blank were mostly more negative than the measured ones.", "threshold_shift_of_all_cells_V": {"mean": -0.951, "standard_error": 0.089, "cells": 128, "mean_from_the_stack_with_no_layer": -0.686}, "r2SCAN": {"vacuum_step_hafnia_less_silica_eV": -0.599, "slab_gap_eV": 4.204, "highest_filled_state_shares": {"Si": 0.0, "O": 0.96, "Hf": 0.04, "Ta": 0.0, "Ra": 0.0}, "lowest_empty_state_shares": {"Si": 0.03, "O": 0.58, "Hf": 0.27, "Ta": 0.02, "Ra": 0.09}, "threshold_shift_V": -1.18, "largest_force_left_eV_per_angstrom": 0.087, "dopants": {"Ra": {"effective_coordination_number": 6.56, "oxygen_bond_angstrom": 2.854, "share_of_its_oxygens_on_Si": 0.17, "share_of_its_oxygens_on_Hf": 0.83}, "Ta": {"effective_coordination_number": 4.27, "oxygen_bond_angstrom": 1.876, "share_of_its_oxygens_on_Si": 0.22, "share_of_its_oxygens_on_Hf": 0.56}}, "Si_O_Si_bridges": 44, "oxygens_on_one_Si": 8, "O_O_bonds": 0}, "structure_from_the_learned_potentials": {"cell_angstrom": [10.5, 10.5, 30.0], "elements": "Si O O Si O O O O O O O O O O Si O O O O Si O Si O Si O O O Si O O Si O Si Si O O O O O Si O O Si Si Si Si Si O O O O O O Si Si O O O Si Si Si Si O O O O O O Si Si O O O O O Hf O O Hf Hf O O O Hf Hf O Hf O Hf O O Hf O O O O O O O O O O Hf Hf O Hf O Hf Hf Hf O O Hf O O O O O O O O Hf O O O O O O Hf O O Hf O Hf Hf O Hf O Hf Hf Hf O O O Ta O O O O O Ra Ra Ra O O Ta O O Ra O Ra O Ra", "tags": "0110000011001011011111110101001001100110111010111110011011000011000001101222211212122212221112222212212111211111211122111211212112221111222121221111111111111111111", "positions_angstrom": [[5.218, 5.362, 7.997], [1.162, 6.25, 11.761], [8.078, 3.79, 9.351], [4.324, 3.213, 6.108], [1.137, 1.319, 5.924], [6.629, 0.207, 6.126], [0.399, 10.289, 8.078], [4.559, 6.758, 7.438], [1.709, 5.53, 9.194], [2.09, 0.343, 13.951], [2.836, 3.386, 5.466], [2.194, 7.564, 6.654], [0.885, 8.078, 9.87], [7.838, 1.337, 8.243], [1.628, 3.875, 9.092], [9.713, 5.968, 10.013], [4.456, 1.588, 6.237], [9.066, 9.176, 9.822], [6.013, 7.087, 11.761], [10.267, 1.3, 11.81], [5.383, 5.597, 9.567], [4.222, 9.988, 9.38], [3.203, 0.598, 9.931], [5.666, 2.652, 11.797], [0.028, 6.51, 5.505], [9.884, 10.236, 12.071], [10.154, 7.907, 7.659], [0.767, 6.478, 10.196], [5.563, 3.87, 5.232], [4.366, 4.037, 7.53], [2.823, 1.854, 10.85], [4.326, 9.26, 6.285], [7.028, 4.199, 5.934], [9.408, 4.672, 9.066], [1.716, 5.429, 16.628], [3.38, 8.829, 8.65], [7.637, 2.713, 6.142], [5.05, 9.261, 10.548], [4.114, 2.094, 11.836], [1.472, 2.885, 6.202], [3.679, 6.036, 11.604], [7.32, 9.461, 11.796], [5.839, 8.756, 11.842], [0.607, 7.782, 6.336], [2.516, 6.559, 12.61], [0.201, 0.11, 6.456], [8.871, 9.151, 11.434], [5.668, 4.345, 11.758], [1.297, 1.524, 11.327], [10.318, 1.858, 13.368], [10.259, 0.157, 15.386], [1.792, 2.91, 7.794], [9.182, 0.542, 6.145], [5.183, 5.788, 11.138], [7.898, 2.188, 9.673], [9.522, 5.233, 7.555], [6.467, 2.094, 10.475], [2.708, 3.303, 10.138], [10.381, 8.952, 8.891], [7.81, 1.194, 6.642], [5.103, 0.162, 6.678], [3.623, 8.076, 7.224], [0.074, 3.607, 9.458], [9.09, 1.768, 10.76], [5.194, 0.178, 8.286], [0.514, 9.245, 5.621], [6.644, 5.122, 7.229], [0.252, 3.848, 5.729], [9.777, 5.136, 5.968], [0.802, 1.135, 14.55], [2.639, 8.11, 12.973], [8.309, 4.967, 5.246], [0.103, 3.953, 21.115], [5.434, 8.482, 22.944], [5.435, 5.763, 22.759], [1.937, 7.018, 24.341], [1.936, 5.764, 22.759], [5.946, 8.293, 17.893], [1.739, 6.274, 18.589], [5.432, 1.762, 24.332], [4.227, 7.644, 15.331], [3.682, 0.469, 24.697], [3.772, 9.58, 21.151], [7.183, 9.6, 23.229], [0.184, 4.355, 23.247], [1.931, 3.237, 22.95], [5.29, 0.332, 20.511], [7.181, 2.909, 24.767], [8.931, 1.762, 24.335], [8.934, 3.24, 22.954], [0.179, 9.526, 20.973], [4.14, 8.936, 17.233], [8.303, 7.009, 19.441], [7.183, 8.164, 24.763], [1.927, 0.514, 22.746], [8.938, 5.768, 22.765], [8.931, 0.515, 22.746], [1.936, 8.484, 22.943], [0.776, 9.87, 18.442], [0.182, 2.909, 24.768], [5.432, 0.511, 22.745], [2.318, 9.211, 16.215], [3.684, 4.352, 23.239], [2.037, 3.232, 20.655], [3.958, 1.995, 20.693], [10.108, 8.248, 19.459], [3.686, 8.166, 24.762], [2.037, 10.045, 20.11], [7.681, 7.574, 17.504], [3.426, 9.373, 14.281], [7.196, 4.42, 21.11], [2.04, 4.316, 19.022], [5.435, 7.016, 24.342], [2.11, 8.016, 19.615], [1.454, 1.51, 19.894], [8.94, 9.104, 17.835], [7.181, 0.468, 24.702], [3.687, 5.721, 24.714], [6.888, 9.789, 20.987], [7.145, 2.795, 16.41], [3.704, 4.476, 21.152], [3.685, 9.6, 23.225], [7.983, 7.938, 15.352], [3.508, 6.9, 17.672], [7.185, 5.721, 24.719], [8.812, 4.043, 18.895], [8.935, 8.487, 22.951], [0.191, 6.4, 20.101], [9.083, 5.26, 20.502], [5.434, 3.236, 22.948], [0.192, 5.722, 24.722], [1.931, 1.762, 24.334], [7.469, 5.637, 16.923], [5.4, 3.45, 20.614], [7.062, 3.998, 17.911], [2.636, 5.718, 14.006], [0.186, 9.602, 23.227], [0.179, 0.467, 24.702], [8.937, 7.019, 24.348], [0.361, 9.14, 16.605], [7.184, 4.354, 23.244], [0.29, 7.762, 14.969], [3.682, 2.91, 24.763], [0.189, 8.165, 24.761], [9.254, 7.276, 14.132], [4.666, 10.304, 15.832], [5.366, 4.378, 18.872], [6.389, 2.332, 13.185], [9.158, 7.802, 12.301], [6.405, 1.909, 19.703], [4.872, 7.061, 20.497], [6.465, 4.753, 14.351], [3.437, 2.182, 17.114], [0.222, 7.301, 17.683], [3.965, 10.288, 18.757], [3.314, 5.998, 15.818], [5.175, 9.339, 13.188], [1.337, 2.269, 15.567], [10.124, 4.044, 16.162], [9.083, 5.468, 14.185], [7.132, 0.456, 14.861], [4.434, 4.579, 16.01], [9.078, 1.335, 20.263]]}, "structure_after_r2SCAN": {"cell_angstrom": [10.5, 10.5, 30.0], "elements": "Si O O Si O O O O O O O O O O Si O O O O Si O Si O Si O O O Si O O Si O Si Si O O O O O Si O O Si Si Si Si Si O O O O O O Si Si O O O Si Si Si Si O O O O O O Si Si O O O O O Hf O O Hf Hf O O O Hf Hf O Hf O Hf O O Hf O O O O O O O O O O Hf Hf O Hf O Hf Hf Hf O O Hf O O O O O O O O Hf O O O O O O Hf O O Hf O Hf Hf O Hf O Hf Hf Hf O O O Ta O O O O O Ra Ra Ra O O Ta O O Ra O Ra O Ra", "tags": "0110000011001011011111110101001001100110111010111110011011000011000001101222211212122212221112222212212111211111211122111211212112221111222121221111111111111111111", "positions_angstrom": [[5.218, 5.362, 7.997], [1.124, 6.192, 11.723], [8.058, 3.781, 9.338], [4.324, 3.213, 6.108], [1.137, 1.319, 5.924], [6.629, 0.207, 6.126], [0.399, 10.289, 8.078], [4.559, 6.758, 7.438], [1.665, 5.522, 9.155], [2.019, 0.212, 13.808], [2.836, 3.386, 5.466], [2.194, 7.564, 6.654], [0.867, 8.068, 9.865], [7.838, 1.337, 8.243], [1.606, 3.869, 9.093], [9.68, 5.955, 9.989], [4.456, 1.588, 6.237], [9.022, 9.15, 9.747], [5.982, 7.038, 11.753], [10.234, 1.261, 11.779], [5.487, 5.568, 9.546], [4.23, 9.981, 9.385], [3.198, 0.566, 9.955], [5.622, 2.619, 11.766], [0.028, 6.51, 5.505], [9.923, 10.171, 11.94], [10.154, 7.907, 7.659], [0.73, 6.464, 10.174], [5.563, 3.87, 5.232], [4.366, 4.037, 7.53], [2.79, 1.842, 10.846], [4.326, 9.26, 6.285], [7.028, 4.199, 5.934], [9.389, 4.653, 9.059], [1.827, 5.151, 16.447], [3.38, 8.829, 8.65], [7.637, 2.713, 6.142], [5.111, 9.227, 10.486], [4.067, 2.082, 11.836], [1.472, 2.885, 6.202], [3.625, 6.012, 11.359], [7.344, 9.39, 11.786], [5.85, 8.706, 11.805], [0.607, 7.782, 6.336], [2.544, 6.495, 12.478], [0.201, 0.11, 6.456], [8.879, 9.09, 11.367], [5.608, 4.312, 11.766], [1.248, 1.543, 11.274], [10.252, 1.74, 13.352], [10.194, -0.147, 15.198], [1.792, 2.91, 7.794], [9.182, 0.542, 6.145], [5.172, 5.744, 11.106], [7.856, 2.183, 9.672], [9.522, 5.233, 7.555], [6.394, 2.105, 10.404], [2.696, 3.288, 10.115], [10.381, 8.952, 8.891], [7.81, 1.194, 6.642], [5.103, 0.162, 6.678], [3.623, 8.076, 7.224], [0.054, 3.584, 9.445], [9.029, 1.756, 10.766], [5.194, 0.178, 8.286], [0.514, 9.245, 5.621], [6.644, 5.122, 7.229], [0.252, 3.848, 5.729], [9.777, 5.136, 5.968], [0.729, 0.93, 14.489], [2.697, 8.045, 12.802], [8.309, 4.967, 5.246], [0.024, 3.68, 20.934], [5.332, 8.242, 22.731], [5.333, 5.523, 22.547], [1.835, 6.777, 24.128], [1.834, 5.524, 22.547], [5.991, 8.071, 17.642], [1.764, 6.001, 18.396], [5.33, 1.522, 24.12], [4.215, 7.54, 15.169], [3.58, 0.229, 24.485], [3.695, 9.35, 20.952], [7.081, 9.36, 23.017], [0.082, 4.114, 23.034], [1.829, 2.997, 22.738], [5.196, 0.124, 20.281], [7.078, 2.669, 24.554], [8.829, 1.522, 24.123], [8.832, 3.0, 22.742], [0.089, 9.27, 20.788], [4.178, 8.774, 17.049], [8.268, 6.721, 19.257], [7.081, 7.924, 24.551], [1.825, 0.273, 22.534], [8.836, 5.528, 22.553], [8.828, 0.275, 22.534], [1.834, 8.244, 22.73], [0.772, 9.591, 18.275], [0.08, 2.668, 24.556], [5.33, 0.271, 22.533], [2.325, 9.068, 16.075], [3.582, 4.112, 23.027], [1.932, 2.966, 20.455], [3.859, 1.772, 20.48], [10.146, 7.938, 19.274], [3.583, 7.925, 24.549], [1.947, 9.802, 19.964], [7.715, 7.305, 17.312], [3.406, 9.296, 14.175], [7.08, 4.226, 20.888], [1.918, 4.001, 18.798], [5.333, 6.776, 24.13], [1.965, 7.758, 19.468], [1.352, 1.245, 19.708], [8.975, 8.818, 17.673], [7.078, 0.227, 24.49], [3.585, 5.48, 24.502], [6.75, 9.512, 20.765], [7.143, 2.531, 16.273], [3.585, 4.246, 20.938], [3.583, 9.36, 23.013], [8.12, 7.639, 15.178], [3.506, 6.739, 17.523], [7.083, 5.48, 24.507], [8.77, 3.688, 18.747], [8.833, 8.246, 22.739], [0.15, 6.043, 19.84], [9.015, 4.956, 20.294], [5.332, 2.996, 22.735], [0.09, 5.481, 24.51], [1.828, 1.522, 24.121], [7.488, 5.34, 16.838], [5.283, 3.252, 20.407], [7.008, 3.672, 17.789], [2.728, 5.605, 13.816], [0.084, 9.362, 23.015], [0.077, 0.227, 24.49], [8.835, 6.779, 24.135], [0.378, 8.887, 16.438], [7.082, 4.114, 23.032], [0.456, 7.552, 14.773], [3.58, 2.67, 24.551], [0.087, 7.925, 24.549], [9.421, 7.081, 13.937], [4.661, 10.17, 15.692], [5.251, 4.109, 18.636], [6.395, 2.219, 13.087], [9.212, 7.715, 12.14], [6.331, 1.713, 19.512], [5.107, 6.949, 20.242], [6.701, 4.571, 14.278], [3.433, 2.124, 17.013], [0.25, 7.009, 17.459], [3.977, 10.073, 18.59], [3.373, 5.845, 15.643], [5.183, 9.321, 13.119], [1.213, 1.98, 15.596], [10.126, 3.886, 16.132], [9.301, 5.284, 13.978], [7.161, 0.254, 14.694], [4.547, 4.475, 15.766], [9.006, 1.009, 19.985]]}, "run_times": ["melt and quench of 2 cells with the learned potential PET-MAD, 64 runs (163 atoms): 2,093 to 5,482 s each on 4 vCPUs (AMD EPYC, Intel Xeon).", "r²SCAN relaxation, 128 runs (163 atoms): 359 to 2,235 s each on 16 vCPUs (AMD EPYC, Intel Xeon).", "HSE06 single point, 4 runs (163 atoms): 521 to 1,198 s each on 16 vCPUs (AMD EPYC, Intel Xeon)."]}